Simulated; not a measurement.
{"formula": "In2Se2S", "space_group": "C2/m", "property": "Seebeck coefficient against doping and temperature", "of": {"carriers": "electrons"}, "method": {"name": "Boltzmann equation at a constant relaxation time, on HSE06's bands with spin–orbit coupling, as our own script fitted them to its levels and r²SCAN's", "program": "The DFT code and BoltzTraP2 26.3.1", "known_error": "In our only tests with gaps over 1 eV in r²SCAN, on three oxides and TiCoSb, whose gaps reach 2.2 eV, it fell short of all 14 measured coefficients, typically by a third. Our checks add no k-points between the lines that a note describes, so a value can occasionally be off by several times what they show, above all where many bands cross near an edge, as in a supercell."}, "notes": ["Each mass is that of one parabolic band with as many electrons and the same conductivity or Seebeck coefficient.", "The values without an axis are for grains of all orientations side by side. In so low a symmetry the axes are the conductivity's principal ones, which are found anew at each doping and temperature.", "While one sign of carrier conducts, the coefficient depends on how the relaxation time changes with energy, and not on its length. The second set of values has scattering in proportion to the density of states, which in doped crystals missed measurements by more, nearly always falling short, and sometimes had the wrong sign.", "Doping only moves the Fermi level in the static crystal's bands, which is crude at 10²¹ per cm³. Phonon drag and polarons are left out, and whether the crystal can be so doped or so heated isn't calculated.", "The remaining notes are on the crystal's structure and ground state.", "The gap in r²SCAN+rVV10 is typically 20 to 30% too narrow, by our tests."], "caution": "Some of these results are doubtful; see the notes after them.", "structure": {"cell": {"a": 20.118, "b": 3.967, "c": 6.797, "beta": 88.14}, "sites": [["In", "4i", 0.1189, 0, 0.4444], ["In", "4i", 0.3357, 0, -0.0011], ["Se", "4i", 0.1009, 0, 0.8141], ["Se", "4i", 0.4396, 0, 0.7226], ["S", "4i", 0.2209, 0, 0.2099]], "relaxed_in": "r²SCAN+rVV10", "starting_structure": "a calculated one from the Alexandria database"}, "values": {"net_doping_per_cm3": [1e+18, 1e+19, 1e+20, 1e+21], "seebeck_coefficient_microvolt_per_K": {"300 K": [-265, -103, -59, null], "600 K": [-371, -193, -115, null], "900 K": [-477, -293, -171, -92]}, "seebeck_coefficient_with_scattering_by_density_of_states_microvolt_per_K": {"300 K": [-220, -71, 87, null], "600 K": [-307, -126, 31, null], "900 K": [-375, -184, -19, 29]}, "seebeck_coefficient_by_axis_microvolt_per_K": {"best conducting": {"300 K": [-266, -105, -94, null], "600 K": [-385, -214, -157, null], "900 K": [-516, -333, -209, -87]}, "second": {"300 K": [-265, -102, -30, null], "600 K": [-366, -184, -76, null], "900 K": [-452, -265, -131, -92]}, "third": {"300 K": [-264, -100, -30, null], "600 K": [-359, -176, -74, null], "900 K": [-447, -260, -134, -115]}}, "conductivity_over_relaxation_time_1e18_per_ohm_m_s": {"300 K": [0.17, 1.6, 9.7, null], "600 K": [0.15, 1.4, 8.4, null], "900 K": [0.11, 1.0, 7.0, 37]}, "conductivity_over_relaxation_time_by_axis_1e18_per_ohm_m_s": {"best conducting": {"300 K": [0.18, 1.8, 13, null], "600 K": [0.17, 1.6, 12, null], "900 K": [0.13, 1.3, 11, 72]}, "second": {"300 K": [0.18, 1.7, 9.5, null], "600 K": [0.16, 1.5, 7.8, null], "900 K": [0.11, 1.0, 6.1, 23]}, "third": {"300 K": [0.14, 1.3, 6.3, null], "600 K": [0.12, 1.1, 5.2, null], "900 K": [0.079, 0.73, 4.2, 17]}}, "fermi_level_above_the_conduction_band_bottom_eV": {"300 K": [-0.01, 0.09, 0.3, null], "600 K": [-0.08, 0.06, 0.26, null], "900 K": [-0.21, -0.02, 0.2, 0.48]}, "conductivity_mass_in_electron_masses": {"300 K": [0.17, 0.17, 0.29, null], "600 K": [0.19, 0.2, 0.33, null], "900 K": [0.26, 0.28, 0.4, 0.76]}, "seebeck_mass_in_electron_masses": {"300 K": [0.17, 0.17, 0.43, null], "600 K": [0.19, 0.21, 0.46, null], "900 K": [0.29, 0.32, 0.54, 1.1]}, "highest_power_factor_over_relaxation_time_1e10_W_per_m_K2_s": {"300 K": 6.0, "600 K": 17, "900 K": 32}, "doping_at_that_power_factor_per_cm3": {"300 K": 4e+20, "600 K": 4e+20, "900 K": 7e+20}, "seebeck_coefficient_at_that_power_factor_microvolt_per_K": {"300 K": -54, "600 K": -88, "900 K": -105}, "with_a_coefficient_of_at_least_100_microvolt_per_K": {"highest_power_factor_over_relaxation_time_1e10_W_per_m_K2_s": {"300 K": 1.7, "600 K": 16}, "doping_at_that_power_factor_per_cm3": {"300 K": 7e+18, "600 K": 3e+20}, "seebeck_coefficient_at_that_power_factor_microvolt_per_K": {"300 K": -120, "600 K": -100}}, "gap_of_these_bands_eV": 1.98}, "ground_state": {"method": "r²SCAN+rVV10", "program": "dft", "energy_above_hull_meV_per_atom": 45, "magnetic_order": "none"}, "notes_on_the_results": {"notes": ["The bands are r²SCAN's, corrected by a fit to HSE06's own levels at 51 k-points. Near the edges the fit misses a point that is left out of it by about 9 meV, on average.", "The bands have a gap of 1.98 eV, against a gap of 1.59 eV in r²SCAN with spin–orbit coupling.", "Within 0.3 eV of their bottom, the conduction bands have minima at Γ (one valley) and at a point near k = (0.29, 0, −0.27) (2 valleys, 0.28 eV higher). Here k is in the reciprocal axes of the conventional cell. Valleys with a barrier of under 15 meV between them count as one. Where two bands cross, the interpolation can make the crossing look like a valley.", "The sums count the calculated bands' states within 1.2 eV of the band edges, with BoltzTraP2's limit on the Fermi function's argument (fd._FD_XMAX) set to 60. For the second set, our script finds the mean squared velocity at each energy in bins of 0.005 meV, on up to eight randomly shifted k-meshes.", "BoltzTraP2 interpolated the bands from 2,637 k-points that symmetry leaves distinct, and misses further points near the edges by about 1 meV. The crystal's lattice planes lie up to 10.1 Å apart, so each k-point near a band edge was put on a line of 16 across the zone, at right angles to those planes. As a check, the sums were repeated with lines of half as many, and with a Fourier series that is smoother from one line to the next, each time with other random shifts. That changes the given tables of Seebeck coefficients and conductivities by 4% or less, with a coefficient's size taken as at least 86 μV/K and at most 500.", "A null Seebeck coefficient at one doping is where the Fermi level would lie over 0.5 eV beyond the gap, which wasn't calculated.", "The highest power factor is sought among the dopings of 10¹⁷ to 10²¹ per cm³ that give the coefficient the carriers' own sign, and leave the Fermi level within 0.5 eV of the gap. At 300 and 600 K its coefficient is under 100 μV/K in size, so the carriers' own conduction of heat would leave a poor thermoelectric.", "The remaining notes are on the crystal's structure and ground state.", "The crystal's relaxation moved far from the starting structure."]}, "run_times": {"this_property": ["r²SCAN single point, 2 runs (10 atoms): 8 s (36 k-points) and 16 s (144 k-points) on 4 vCPUs (AMD EPYC).", "r²SCAN single point with band energies (10 atoms, 36 k-points, bands at 99 k-points): 9 s on 16 vCPUs (AMD EPYC).", "r²SCAN single point with band energies, 2 runs (10 atoms, 36 k-points): 8 s (bands at 15 k-points) and 17 s (bands at 59 k-points) on 4 vCPUs (AMD EPYC).", "r²SCAN+SOC single point with band energies, 11 runs (10 atoms, 36 k-points): from 12 s (bands at 18 k-points) to 32 s (bands at 80 k-points) on 16 vCPUs (AMD EPYC), summing to 4.1 min.", "Gaussian-process model of a hybrid's correction to the bands, 4 runs: 3 to 4 s each on 4 vCPUs (AMD EPYC), summing to 13 s.", "HSE06+SOC single point with band energies, 4 runs (10 atoms, 25 k-points, light settings): from 1.7 min (bands at 12 k-points) to 2.1 min (bands at 9 k-points) on 16 vCPUs (AMD EPYC), summing to 7.6 min.", "r²SCAN+SOC single point with band energies, 18 runs (10 atoms, 36 k-points): from 42 s (bands at 116 k-points) to 94 s (bands at 117 k-points) on 16 vCPUs (Intel Xeon), summing to 21 min.", "BoltzTraP2, band interpolation and Boltzmann transport (10 atoms, 11 bands, 2,637 irreducible k-points): 2.1 min on 16 vCPUs (AMD EPYC).", "BoltzTraP2, band interpolation and Boltzmann transport, 2 runs (10 atoms, 11 bands): 95 s (1,444 irreducible k-points) and 2.1 min (2,637 irreducible k-points) on 4 vCPUs (AMD EPYC).", "BoltzTraP2, band interpolation and search for valleys (10 atoms, 11 bands, 539 irreducible k-points): 22 s on 4 vCPUs (AMD EPYC).", "Together these used 9.6 vCPU-hours."]}}